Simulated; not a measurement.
{"material": "ZrNi on Ge(001)", "family": "metallic compounds on silicon and germanium", "design": {"semiconductor": "Ge", "face": "(001)", "contact": "ZrNi"}, "name": "ZrNi on Ge(001)", "semiconductor": "Ge", "semiconductor_face": "(001)", "contact": "ZrNi", "contact_structure": "relaxed from COD 2310219", "contact_space_group": "Cmcm", "spin": "none, so any magnetic order is left out", "terminating_element": null, "segregated_element": null, "method": "Periodic cells of alternating semiconductor and contact, each with two interfaces and its own orientation of the contact, which takes the strain. The learned potential PET-MAD chose each cell's endings and arrangement. Our DFT code then relaxed all but the semiconductor's middle in r²SCAN (PAW, 480 eV). A barrier joins r²SCAN's Fermi level to the bulk's HSE06 band edges through the electrostatic potential in that middle, with spin–orbit coupling in the valence edge. It and the interface energy are means of the cell's two interfaces. The interface energy is against the bulk semiconductor and the strained contact, whose strain energy is the learned potential's, at the chemical potentials given, which are in the middle of any range that is left free, and against the pure element for any added atoms. That with no reservoir has each cell at the potentials that favour it least, of those that the two crystals allow. A relaxation has settled once its forces are under 0.12 eV/Å and the next step promises under 0.03 eV, or once they are under 0.35 eV/Å and two steps have gained under 0.03 eV.", "check_against_measurements": {"summary": "This method failed its comparison with measurements on such contacts. Against published barriers of 12 compound contacts on Si and Ge, half of them sputtered nitrides and most with one reading, it was 0.30 eV off (root mean square). The difference between two contacts was 0.36 eV off, which is worse than the 0.26 eV of predicting none, and had the right sign in only 7 of 18 pairs that differ by 0.2 eV or more. Three of the nitrides, including the worst miss, had an amorphous layer at the interface, which the calculation lacks, but it fails without them too. SiGe and interface energies are unchecked. So these values are this method's, and aren't known to be a real contact's.", "properties": {}}, "known_limit": "In the comparison with measurements, six of the seven contacts on Ge whose electron barriers were calculated under 0.35 eV measure 0.49 to 0.60 eV. So a low calculated electron barrier on Ge, or a high one for holes, is probably not a real contact's.", "notes": ["every interface is clean and at 0 K; the search lets the outer 3 to 4 Å of each crystal mix, which for a reactive metal can take up most or all of the contact, as that may be only 11 Å thick", "the search is short and can miss the lowest arrangement, and the barriers have no image lowering or band bending", "the k-mesh is shifted to leave out the zone's centre, so states at a band's very edge aren't sampled; a negative barrier means that the Fermi level lies in the band, and its size is rough", "VASP supplied the band edges' small steps from the k-mesh to the true extrema, and the spin–orbit shift"], "caution": "Some of these results are doubtful; see the notes after them.", "electron_barrier_eV": 0.36, "hole_barrier_eV": 0.29, "hse06_band_gap_eV": 0.65, "interface_energy_J_per_m2": 0.06, "interface_energy_with_no_reservoir_J_per_m2": 0.68, "values_are": "means over the cells", "cells_without_a_result": 0, "barrier_standard_error_eV": 0.14, "barrier_standard_error_is": "from the 0.14 eV by which such a contact's cells usually scatter", "chemical_potentials_against_the_elements_eV": {"Ge": 0.0, "Zr": -0.46, "Ni": -0.46}, "cells": [{"contact_face": "(010)", "contact_strains_percent": [4.7, -0.1], "area_angstrom2": 96.6, "formula": "Ge91Ni28Zr44", "electron_barrier_eV": 0.36, "hole_barrier_eV": 0.29, "interface_energy_J_per_m2": 0.06, "depth_of_the_deepest_atom_whose_bonding_differs_from_the_bulks_angstrom": 4.3, "k_mesh": [4, 2, 1], "largest_force_eV_per_angstrom": 0.103, "relaxation_settled": true, "thickest_mixed_layer_angstrom": 2.3, "contact_atoms": 72, "contact_atoms_over_3.6_angstrom_from_the_semiconductors": 42, "structure_from_the_learned_potential": {"lattice_angstrom": [[-8.027, 0.0, 0.0], [-4.013, -12.04, 0.0], [-0.2, 4.192, 34.261]], "species": ["Ni", "Ni", "Ni", "Ni", "Ni", "Ni", "Ni", "Zr", "Zr", "Zr", "Zr", "Zr", "Zr", "Zr", "Zr", "Zr", "Zr", "Zr", "Zr", "Zr", "Zr", "Ge", "Ge", "Ge", "Ge", "Ge", "Ge", "Ge", "Ge", "Ge", "Ge", "Ge", "Ge", "Zr", "Ge", "Ge", "Ge", "Ge", "Ge", "Ge", "Ge", "Ge", "Ge", "Ge", "Ge", "Ge", "Ge", "Ge", "Ge", "Ge", "Ge", "Ge", "Ge", "Ge", "Ge", "Ge", "Ge", "Ge", "Ge", "Ge", "Ge", "Ge", "Ge", "Ge", "Ge", "Ge", "Ge", "Ge", "Ge", "Ge", "Ge", "Ge", "Ge", "Ge", "Ge", "Ge", "Ge", "Ge", "Ge", "Ge", "Ge", "Ge", "Ge", "Ge", "Ge", "Ge", "Ge", "Ge", "Ge", "Ge", "Ge", "Ge", "Ge", "Ge", "Ge", "Ge", "Ge", "Ge", "Ge", "Ge", "Zr", "Ge", "Ge", "Ge", "Ge", "Ge", "Ge", "Ge", "Ge", "Ge", "Ge", "Ge", "Ge", "Ge", "Zr", "Zr", "Zr", "Zr", "Zr", "Zr", "Zr", "Zr", "Zr", "Zr", "Zr", "Zr", "Zr", "Zr", "Ni", "Ni", "Ni", "Ni", "Ni", "Ni", "Ni", "Ni", "Ni", "Ni", "Ni", "Ni", "Ni", "Ni", "Zr", "Zr", "Zr", "Zr", "Zr", "Zr", "Zr", "Zr", "Zr", "Zr", "Zr", "Zr", "Zr", "Zr", "Ni", "Ni", "Ni", "Ni", "Ni", "Ni", "Ni"], "cartesian_positions_angstrom": [[-6.537, -4.543, -13.79], [-0.768, -1.09, -13.799], [-9.875, -11.386, -13.791], [-9.352, -6.209, -13.75], [-7.109, -9.734, -13.77], [-3.678, -2.835, -13.737], [-4.226, -7.987, -13.747], [-9.678, -8.759, -13.274], [-6.238, -1.94, -13.243], [-9.127, -3.646, -13.231], [-4.439, -10.566, -13.242], [-6.789, -7.161, -13.239], [-3.326, -0.289, -13.24], [-3.941, -5.412, -13.192], [-6.54, -4.58, -11.121], [-0.819, -0.939, -11.098], [-9.794, -11.344, -11.094], [-6.864, -9.92, -11.072], [-9.514, -6.036, -10.897], [-3.589, -2.862, -11.034], [-4.166, -7.947, -11.047], [-9.381, -8.731, -10.498], [-6.224, -1.906, -10.456], [-8.953, -3.461, -10.395], [-4.277, -10.495, -10.371], [-6.941, -7.201, -10.446], [-4.112, -5.427, -10.279], [-3.374, -0.335, -10.063], [-6.967, 0.048, -8.743], [-6.117, -8.847, -8.615], [-1.982, -4.62, -8.436], [-6.13, -3.432, -8.488], [-9.902, -7.436, -8.39], [-5.969, -6.073, -8.103], [-3.999, -8.073, -7.284], [-3.274, -0.026, -7.399], [-4.017, -3.955, -7.181], [-8.069, -3.962, -7.025], [-7.96, -7.996, -7.012], [-0.666, -0.045, -7.021], [-7.989, -5.977, -5.618], [-8.062, -1.964, -5.619], [-4.067, -6.028, -5.739], [-3.958, -1.905, -5.769], [-7.991, -10.142, -5.764], [-4.034, -10.049, -5.718], [-6.02, -10.033, -4.257], [-6.02, -6.02, -4.257], [-10.033, -10.033, -4.257], [-2.007, -6.02, -4.257], [-2.007, -2.007, -4.257], [-6.02, -2.007, -4.257], [-6.02, -8.027, -2.838], [-6.02, -4.013, -2.838], [-10.033, -8.027, -2.838], [-2.007, -4.013, -2.838], [-2.007, 0.0, -2.838], [-6.02, 0.0, -2.838], [-4.013, -12.04, -1.419], [-4.013, -8.027, -1.419], [-8.027, -12.04, -1.419], [-8.027, -8.027, -1.419], [-8.027, -4.013, -1.419], [-4.013, -4.013, -1.419], [-4.013, -10.033, 0.0], [-4.013, -6.02, 0.0], [-8.027, -10.033, 0.0], [-8.027, -6.02, 0.0], [-8.027, -2.007, 0.0], [-4.013, -2.007, 0.0], [-6.02, -2.007, 1.419], [-10.033, -10.033, 1.419], [-2.007, -2.007, 1.419], [-6.02, -10.033, 1.419], [-6.02, -6.02, 1.419], [-2.007, -6.02, 1.419], [-6.02, 0.0, 2.838], [-10.033, -8.027, 2.838], [-2.007, 0.0, 2.838], [-6.02, -8.027, 2.838], [-6.02, -4.013, 2.838], [-2.007, -4.013, 2.838], [-4.013, -4.013, 4.257], [-8.027, -12.04, 4.257], [-8.027, -4.013, 4.257], [-4.013, -12.04, 4.257], [-4.013, -8.027, 4.257], [-8.027, -8.027, 4.257], [-4.166, -2.017, 5.587], [-8.012, -10.02, 5.65], [-8.085, -2.007, 5.687], [-3.924, -10.044, 5.778], [-4.016, -6.038, 5.729], [-7.998, -5.996, 5.692], [-2.267, -2.03, 7.029], [-6.033, -10.015, 7.073], [-10.002, -6.031, 7.118], [-5.968, -1.937, 7.195], [-6.02, -6.022, 7.2], [-9.869, -10.023, 7.271], [-8.258, -2.006, 8.69], [-9.3, -7.958, 8.546], [-6.299, -11.95, 8.568], [-6.368, -8.068, 8.557], [-9.061, -12.027, 8.603], [-6.198, -4.05, 8.733], [-2.162, -4.067, 8.588], [-4.309, -3.641, 10.318], [-4.77, -8.805, 10.503], [-6.691, -0.519, 10.467], [-2.544, -7.33, 10.64], [-7.511, -5.435, 10.669], [-7.581, -10.559, 10.733], [-1.476, -2.091, 11.046], [-10.231, -9.997, 11.162], [-4.972, -6.152, 11.288], [-7.723, -7.982, 11.027], [-5.1, -11.513, 11.167], [-4.06, -1.098, 11.272], [-1.945, -4.694, 11.309], [-6.921, -2.992, 11.451], [-5.038, -8.889, 13.362], [-4.423, -3.767, 13.427], [-6.698, -0.368, 13.413], [-10.14, -7.317, 13.44], [-7.853, -10.662, 13.491], [-7.327, -5.513, 13.512], [-1.568, -2.052, 13.652], [-4.677, -6.346, 13.929], [-10.511, -9.862, 13.886], [-5.224, -11.469, 13.989], [-7.569, -8.082, 13.965], [-4.185, -1.217, 13.994], [-1.916, -4.698, 14.032], [-6.974, -2.926, 14.101], [-8.761, -6.406, 15.599], [-3.578, -8.102, 15.538], [-6.397, -9.778, 15.572], [-8.086, -1.164, 15.642], [-9.368, -11.547, 15.584], [-3.083, -2.96, 15.635], [-5.802, -4.648, 15.614], [-3.278, -5.545, 16.146], [-6.146, -7.227, 16.119], [-9.016, -8.983, 16.123], [-2.734, -0.317, 16.162], [-3.872, -10.638, 16.119], [-5.577, -2.069, 16.182], [-8.453, -3.808, 16.192], [-8.703, -6.388, 18.332], [-3.546, -8.088, 18.321], [-6.439, -9.808, 18.328], [-8.168, -1.187, 18.345], [-9.319, -11.527, 18.346], [-3.005, -2.906, 18.345], [-5.839, -4.672, 18.347], [-3.245, -5.494, 18.88], [-6.135, -7.24, 18.875], [-8.996, -8.962, 18.878], [-2.727, -0.334, 18.89], [-3.852, -10.649, 18.875], [-5.576, -2.081, 18.909], [-8.427, -3.78, 18.89]]}, "structure_relaxed_in_r2scan": {"lattice_angstrom": [[-8.027, 0.0, 0.0], [-4.013, -12.04, 0.0], [-0.157, 4.155, 34.252]], "species": ["Ni", "Ni", "Ni", "Ni", "Ni", "Ni", "Ni", "Zr", "Zr", "Zr", "Zr", "Zr", "Zr", "Zr", "Zr", "Zr", "Zr", "Zr", "Zr", "Zr", "Zr", "Ge", "Ge", "Ge", "Ge", "Ge", "Ge", "Ge", "Ge", "Ge", "Ge", "Ge", "Ge", "Zr", "Ge", "Ge", "Ge", "Ge", "Ge", "Ge", "Ge", "Ge", "Ge", "Ge", "Ge", "Ge", "Ge", "Ge", "Ge", "Ge", "Ge", "Ge", "Ge", "Ge", "Ge", "Ge", "Ge", "Ge", "Ge", "Ge", "Ge", "Ge", "Ge", "Ge", "Ge", "Ge", "Ge", "Ge", "Ge", "Ge", "Ge", "Ge", "Ge", "Ge", "Ge", "Ge", "Ge", "Ge", "Ge", "Ge", "Ge", "Ge", "Ge", "Ge", "Ge", "Ge", "Ge", "Ge", "Ge", "Ge", "Ge", "Ge", "Ge", "Ge", "Ge", "Ge", "Ge", "Ge", "Ge", "Ge", "Zr", "Ge", "Ge", "Ge", "Ge", "Ge", "Ge", "Ge", "Ge", "Ge", "Ge", "Ge", "Ge", "Ge", "Zr", "Zr", "Zr", "Zr", "Zr", "Zr", "Zr", "Zr", "Zr", "Zr", "Zr", "Zr", "Zr", "Zr", "Ni", "Ni", "Ni", "Ni", "Ni", "Ni", "Ni", "Ni", "Ni", "Ni", "Ni", "Ni", "Ni", "Ni", "Zr", "Zr", "Zr", "Zr", "Zr", "Zr", "Zr", "Zr", "Zr", "Zr", "Zr", "Zr", "Zr", "Zr", "Ni", "Ni", "Ni", "Ni", "Ni", "Ni", "Ni"], "cartesian_positions_angstrom": [[-6.555, -4.511, -13.828], [-0.809, -1.094, -13.822], [-9.858, -11.371, -13.829], [-9.372, -6.212, -13.798], [-7.152, -9.756, -13.774], [-3.752, -2.835, -13.747], [-4.239, -7.989, -13.784], [-9.717, -8.747, -13.247], [-6.3, -1.895, -13.214], [-9.195, -3.63, -13.233], [-4.455, -10.594, -13.246], [-6.807, -7.166, -13.235], [-3.32, -0.311, -13.246], [-3.962, -5.411, -13.201], [-6.583, -4.638, -11.111], [-0.885, -0.893, -10.998], [-9.854, -11.356, -11.106], [-6.899, -9.97, -10.996], [-9.549, -6.048, -10.92], [-3.648, -2.859, -11.017], [-4.226, -7.933, -11.084], [-9.408, -8.743, -10.498], [-6.339, -1.919, -10.41], [-9.003, -3.463, -10.469], [-4.298, -10.46, -10.357], [-6.966, -7.223, -10.468], [-4.124, -5.444, -10.26], [-3.446, -0.36, -9.982], [-6.869, 0.089, -8.678], [-6.116, -8.853, -8.584], [-1.962, -4.612, -8.452], [-6.102, -3.438, -8.485], [-9.899, -7.426, -8.39], [-5.909, -6.074, -8.156], [-3.978, -8.136, -7.255], [-3.28, -0.018, -7.352], [-3.996, -3.929, -7.159], [-8.057, -3.961, -7.02], [-7.958, -8.011, -7.018], [-0.661, -0.071, -7.055], [-7.988, -5.998, -5.63], [-8.056, -1.966, -5.621], [-4.068, -6.068, -5.751], [-3.965, -1.893, -5.74], [-7.996, -10.14, -5.745], [-4.026, -10.1, -5.7], [-6.02, -10.033, -4.257], [-6.02, -6.02, -4.257], [-10.033, -10.033, -4.257], [-2.007, -6.02, -4.257], [-2.007, -2.007, -4.257], [-6.02, -2.007, -4.257], [-6.02, -8.027, -2.838], [-6.02, -4.013, -2.838], [-10.033, -8.027, -2.838], [-2.007, -4.013, -2.838], [-2.007, 0.0, -2.838], [-6.02, 0.0, -2.838], [-4.013, -12.04, -1.419], [-4.013, -8.027, -1.419], [-8.027, -12.04, -1.419], [-8.027, -8.027, -1.419], [-8.027, -4.013, -1.419], [-4.013, -4.013, -1.419], [-4.013, -10.033, 0.0], [-4.013, -6.02, 0.0], [-8.027, -10.033, 0.0], [-8.027, -6.02, 0.0], [-8.027, -2.007, 0.0], [-4.013, -2.007, 0.0], [-6.02, -2.007, 1.419], [-10.033, -10.033, 1.419], [-2.007, -2.007, 1.419], [-6.02, -10.033, 1.419], [-6.02, -6.02, 1.419], [-2.007, -6.02, 1.419], [-6.02, 0.0, 2.838], [-10.033, -8.027, 2.838], [-2.007, 0.0, 2.838], [-6.02, -8.027, 2.838], [-6.02, -4.013, 2.838], [-2.007, -4.013, 2.838], [-4.013, -4.013, 4.257], [-8.027, -12.04, 4.257], [-8.027, -4.013, 4.257], [-4.013, -12.04, 4.257], [-4.013, -8.027, 4.257], [-8.027, -8.027, 4.257], [-4.14, -2.013, 5.594], [-8.045, -10.029, 5.674], [-8.117, -2.002, 5.666], [-3.945, -10.04, 5.765], [-4.03, -6.037, 5.727], [-8.016, -5.994, 5.692], [-2.254, -2.048, 7.063], [-6.044, -9.966, 7.053], [-10.023, -6.021, 7.128], [-6.008, -1.949, 7.116], [-6.037, -6.0, 7.195], [-9.921, -10.038, 7.325], [-8.169, -1.864, 8.679], [-9.234, -7.938, 8.543], [-6.132, -11.879, 8.585], [-6.398, -8.041, 8.556], [-9.032, -12.066, 8.628], [-6.334, -4.071, 8.754], [-2.092, -4.043, 8.615], [-4.279, -3.639, 10.197], [-4.68, -8.815, 10.511], [-6.625, -0.597, 10.539], [-2.527, -7.348, 10.653], [-7.558, -5.518, 10.65], [-7.474, -10.624, 10.574], [-1.416, -2.121, 11.003], [-10.107, -10.046, 10.68], [-4.983, -6.138, 11.226], [-7.647, -8.057, 11.038], [-5.015, -11.516, 11.171], [-3.982, -1.16, 11.274], [-1.96, -4.718, 11.354], [-6.888, -3.072, 11.404], [-4.983, -8.91, 13.321], [-4.417, -3.766, 13.432], [-6.601, -0.361, 13.372], [-10.046, -7.388, 13.372], [-7.831, -10.638, 13.357], [-7.268, -5.514, 13.478], [-1.484, -2.079, 13.622], [-4.584, -6.357, 13.907], [-10.482, -9.871, 13.936], [-5.158, -11.486, 14.002], [-7.486, -8.091, 13.96], [-4.089, -1.211, 13.988], [-1.872, -4.727, 14.029], [-6.924, -2.917, 14.134], [-8.686, -6.428, 15.574], [-3.524, -8.106, 15.525], [-6.361, -9.79, 15.546], [-8.049, -1.177, 15.643], [-9.268, -11.533, 15.553], [-3.012, -2.958, 15.619], [-5.746, -4.657, 15.612], [-3.213, -5.553, 16.121], [-6.076, -7.235, 16.093], [-8.95, -8.992, 16.087], [-2.676, -0.317, 16.122], [-3.801, -10.651, 16.098], [-5.518, -2.057, 16.18], [-8.374, -3.824, 16.183], [-8.655, -6.415, 18.309], [-3.52, -8.104, 18.3], [-6.41, -9.835, 18.297], [-8.149, -1.208, 18.343], [-9.299, -11.536, 18.325], [-2.972, -2.932, 18.32], [-5.794, -4.707, 18.342], [-3.191, -5.514, 18.861], [-6.108, -7.276, 18.868], [-8.981, -8.989, 18.866], [-2.731, -0.361, 18.868], [-3.84, -10.665, 18.867], [-5.55, -2.104, 18.899], [-8.4, -3.816, 18.875]]}}], "notes_on_the_results": {"notes": ["in its cell the two crystals have mixed, so the interface isn't abrupt: the barrier there is that of the mixed layer found, and not of the contact's own crystal and face, and the interface energy includes the heat of that reaction, as far as this thin cell and short search let it go", "the search could add or remove atoms at the chemical potentials given, as if from a reservoir, and the interface energy includes what that gained; had the two crystals been their only source, with pure elements left over, the same cells would give 0.68 J/m², or less if those elements reacted in turn"]}, "run_times": ["structure search with the learned potential PET-MAD (163 atoms): 1,246 s on 16 vCPUs (AMD EPYC).", "r²SCAN relaxation in our DFT code (163 atoms): 416 s on 16 vCPUs (AMD EPYC).", "r²SCAN single point in our DFT code (163 atoms): 402 s on 60 vCPUs (Intel Xeon)."]}